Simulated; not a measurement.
{"formula": "GaSI", "space_group": "Pca2_1", "property": "effective masses", "method": {"name": "r²SCAN+rVV10 without spin–orbit coupling or phonons, as the bare bands' conductivity masses, averaged over each edge's carriers at 300 K", "program": "The DFT code and BoltzTraP2 26.3.1", "known_error": "In our tests against HSE06 with spin–orbit coupling, r²SCAN's mean masses were 8% off for the electrons of 12 semiconductors and 13% off for the holes of nine, which were mostly too light."}, "notes": ["The layers lie in the ac plane.", "A carrier's mass is the harmonic mean over directions.", "The distance to the next band is the least at one k-point, among the states within 0.1 eV of the edge.", "Spin–orbit coupling on its heavy atoms can change the masses markedly.", "The remaining notes are on the crystal's structure and ground state.", "The gap in r²SCAN+rVV10 is typically 20 to 30% too narrow, by our tests.", "With spin–orbit coupling a gap in r²SCAN+rVV10 is usually too narrow, so it needn't be nearer the real one than the gap without."], "caution": "The crystal's structure or ground state is in some doubt; see the notes after the results.", "structure": {"cell": {"a": 6.447, "b": 9.297, "c": 6.065}, "sites": [["Ga", "4a", 0.0875, 0.1106, 0], ["S", "4a", 0.0706, 0.0974, 0.3824], ["I", "4a", 0.0307, 0.6482, 0.3782]], "relaxed_in": "r²SCAN+rVV10", "starting_structure": "a calculated one, made by putting other elements into a structure from the Materials Project or the Crystallography Open Database and relaxing it with the learned potential PET-OMat"}, "values": {"electron_mass_mₑ": 0.52, "electron_masses_by_direction_mₑ": {"along c": 0.37, "along b": 0.59, "along a": 0.76}, "electron_mass_within_layers_mₑ": 0.5, "electron_density_of_states_mass_mₑ": 0.5, "effective_density_of_conduction_states_at_300_K_per_cm3": 8.8e+18, "conduction_bottom_at": "Γ", "distance_to_the_next_conduction_band_eV": 0.26, "hole_mass_mₑ": 2.6, "hole_masses_by_direction_mₑ": {"along c": 1.8, "along a": 2.0, "along b": 13}, "hole_mass_within_layers_mₑ": 1.9, "hole_density_of_states_mass_mₑ": 4.0, "effective_density_of_valence_states_at_300_K_per_cm3": 2e+20, "valence_top_at": "Γ", "distance_to_the_next_valence_band_eV": 0.0}, "ground_state": {"method": "r²SCAN+rVV10", "program": "dft", "energy_above_hull_meV_per_atom": 0, "magnetic_order": "none"}, "notes_on_the_results": {"notes": ["The remaining notes are on the crystal's structure and ground state.", "Learned potentials relaxed some other structures of this formula and put them higher, and DFT didn't calculate them, so one may still be lower."]}, "run_times": {"this_property": ["r²SCAN+rVV10 single point with band energies, 6 runs (12 atoms, 24 k-points): from 6 s (bands at 36 k-points) to 30 s (bands at 320 k-points) on 16 vCPUs, summing to 1.7 min.", "r²SCAN+rVV10 single point with band energies (12 atoms, 24 k-points, bands at 1 k-point): 12 s on 4 vCPUs (Intel Xeon).", "BoltzTraP2, band interpolation and Boltzmann transport (12 atoms, 8 bands, 600 irreducible k-points): 12 s on 4 vCPUs (AMD EPYC).", "Together these used 29 vCPU-minutes."]}}